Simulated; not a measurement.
{"formula": "Cd5GeBr12", "space_group": "C2/m", "property": "band gap", "method": {"name": "HSE06, without phonons or spin–orbit coupling, but for the values that name the coupling", "program": "dft", "known_error": "In our tests on 31 oxides and halides of Zn, Cd, Ga, In, Ge, Sn or Sb, HSE06's gap was nearly always narrower than the measured one, by 0.55 eV on average."}, "notes": ["Whether the gap is direct is left open, since the calculated cell is nearly 3 copies of a smaller one, whose bands it folds together."], "structure": {"cell": {"a": 6.901, "b": 11.954, "c": 12.793, "beta": 100.36}, "sites": [["Cd", "2a", 0, 0, 0], ["Cd", "4g", 0, 0.3334, 0], ["Cd", "4h", 0, 0.1666, 0.5], ["Ge", "2d", 0, 0.5, 0.5], ["Br", "4i", 0.205, 0, 0.6258], ["Br", "4i", 0.3748, 0, 0.1245], ["Br", "8j", 0.1253, 0.1666, 0.8757], ["Br", "8j", 0.2104, 0.3315, 0.6258]], "relaxed_in": "r²SCAN+rVV10", "starting_structure": "a calculated one from the Alexandria database"}, "values": {"band_gap_eV": 3.38, "gap_type": null, "least_direct_gap_eV": null, "band_gap_with_spin_orbit_eV": 3.36}, "ground_state": {"method": "r²SCAN+rVV10", "program": "dft", "energy_above_hull_meV_per_atom": 5, "band_gap_eV": 2.84, "magnetic_order": "none"}, "notes_on_the_results": {"notes": ["The gap with spin–orbit coupling is HSE06's, less the 0.02 eV that the coupling takes from the gap in r²SCAN on this structure."]}, "run_times": {"this_property": ["HSE06 single point with band energies (18 atoms, 24 k-points, bands at 4 k-points): 44 s on 32 vCPUs (Intel Xeon).", "r²SCAN single point (18 atoms, 24 k-points): 16 s on 4 vCPUs (Intel Xeon).", "r²SCAN single point (18 atoms, 105 k-points): 19 s on 16 vCPUs (Intel Xeon).", "r²SCAN single point with band energies, 2 runs (18 atoms, 24 k-points): 10 s (bands at 22 k-points) and 16 s (bands at 56 k-points) on 16 vCPUs (Intel Xeon).", "r²SCAN+SOC single point with band energies (18 atoms, 24 k-points, with a search for the band edges over many further k-points): 40 s on 16 vCPUs (Intel Xeon).", "Together these used 47 vCPU-minutes.", "Of these, the runs added for a study of the band edges with spin–orbit coupling (methods run: r²SCAN, r²SCAN+SOC) used 24 vCPU-minutes.", "A calculation may also rest on runs that weren't added for it."]}}